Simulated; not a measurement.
{"formula": "Ca4MgNi3Si8O24", "space_group": "C2", "property": "altermagnetism and spin splitting", "method": {"name": "r²SCAN+U (U = 2.4 eV on Ni)", "program": "dft", "known_error": "Its classing of a given order agreed with a second analysis for all 137 antiferromagnets in our tests, so it is as sure as the calculated order and structure."}, "notes": ["The remaining notes are on the crystal's structure and ground state.", "In our tests on oxides of divalent Mn or Ni, the gap in r²SCAN with a U was mostly too narrow, by up to 1.8 eV.", "r²SCAN+U can choose the wrong magnetic order, or give one to a crystal that really has none."], "values": {"is_altermagnet": false, "largest_spin_moment_within_a_sphere_μB": 1.73}, "structure": {"cell": {"a": 9.764, "b": 8.893, "c": 10.487, "beta": 105.93}, "sites": [["Ca", "2a", 0, 0.0013, 0], ["Ca", "2b", 0, 0.0004, 0.5], ["Ca", "4c", 0.001, 0.4039, 0.7484], ["Mg", "2a", 0, 0.6121, 0], ["Ni", "2b", 0, 0.6123, 0.5], ["Ni", "4c", 0.0001, 0.7937, 0.7501], ["Si", "4c", 0.2133, 0.1093, 0.7604], ["Si", "4c", 0.2129, 0.11, 0.2606], ["Si", "4c", 0.2131, 0.2958, 0.5109], ["Si", "4c", 0.2128, 0.2965, 0.0103], ["O", "4c", 0.1161, 0.616, 0.6965], ["O", "4c", 0.1159, 0.7897, 0.4464], ["O", "4c", 0.1163, 0.7901, 0.9469], ["O", "4c", 0.1159, 0.6149, 0.1962], ["O", "4c", 0.138, 0.4536, 0.9648], ["O", "4c", 0.1397, 0.4539, 0.4654], ["O", "4c", 0.1397, 0.9518, 0.215], ["O", "4c", 0.1394, 0.9516, 0.7145], ["O", "4c", 0.1487, 0.1846, 0.3779], ["O", "4c", 0.1489, 0.1843, 0.8776], ["O", "4c", 0.1489, 0.2211, 0.1277], ["O", "4c", 0.1487, 0.2211, 0.6279]], "relaxed_in": "r²SCAN+U (U = 2.4 eV on Ni)", "starting_structure": "a calculated one from the Materials Project"}, "ground_state": {"method": "r²SCAN+U", "program": "dft", "energy_above_hull_meV_per_atom": 0, "magnetic_order": "antiferromagnetic"}, "notes_on_the_results": {"notes": ["In the calculated order, spins are parallel out to 5.24 Å, and opposed in all of the Ni1–Ni2 pairs at 5.63 Å and in all of the Ni1–Ni1 pairs at 6.60 Å. An element's sites are numbered as they come in the structure. The real crystal's pattern can be another.", "It isn't an altermagnet, since a translation takes one spin's atoms to the other's, which makes the two spins' bands the same at every k-point. None of the orders that were searched is one."]}}